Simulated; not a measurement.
{"series": "Reduction of Ru(IV) with 3 × L, at a net charge of +1, to Ru(III), with no proton", "what_changes": "the ligand L", "about": "These values are gathered from the members' own records, and the series may have further members that aren't given here. A pair of members is compared in the methods that have both. The methods disagree on it if two put it in opposite orders, each by more than any stated margin, and it's otherwise too close to tell if one is within that margin. Signs are counted likewise. A percentage is null where the mean size is within the margin. Agreement between methods doesn't show that they're right.", "quantities": [{"quantity": "standard potential against the hydrogen electrode, in V, with 12 outer waters", "methods_and_checks": ["Single points in def2-TZVPD and SMD water, with any CCSD(T) in a local approximation (DLPNO) and near its basis limit, on B3LYP-D4's structures and vibrations of the lowest forms that a learned potential proposed, at 25 °C. Any CCSD(T) has ωB97M-V's outer waters. All methods share their arrangements, which scatter by about 6 kJ/mol a solute, so small differences between members may be chance. Against 76 potentials that were measured, or follow from measured constants, ωB97M-V's values with 12 outer waters were 0.20 V off on average (34% of their mean size), with a mean error of +0.12. The other methods' average misses were: PBE0-D3(BJ) 0.19, r²SCAN-D4 0.31, CCSD(T) 0.08 (on 12). Between like-charged cases that differ only in the ion or the ligand, the 104 changes were off by 35% of their measured mean size, and 96% of the 83 of 0.2 V or more had the right sign. Within one oxidation state, the 46 changes were off by 14% of their measured mean size, and 100% of the 35 of 0.2 V or more had the right sign. The check of ωB97M-V, whose marks were 0.3 V, 50% and 85%, was passed."], "members": [{"member": "fluoride", "note": "[RuF₃(H₂O)₃]⁺ + e⁻ ⇌ [RuF₃(H₂O)₃].", "ωB97M-V": 1.41, "PBE0-D3(BJ)": 1.04, "r²SCAN-D4": 0.61}, {"member": "peroxide", "note": "[Ru(HO₂)₃(H₂O)₃]⁺ + e⁻ ⇌ [Ru(HO₂)₃(H₂O)₃]. Its record lists a doubt.", "ωB97M-V": 0.97, "PBE0-D3(BJ)": 0.77, "r²SCAN-D4": 0.33}], "agreement": {"margin": 0.05, "all methods": {"on_each_member's_sign": {"agree": 2, "disagree": 0}, "on_each_pair's_order": {"agree": 1, "disagree": 0}}, "PBE0-D3(BJ) against ωB97M-V": {"on_each_member's_sign": {"agree": 2, "disagree": 0}, "on_each_pair's_order": {"agree": 1, "disagree": 0}, "mean_difference": -0.285, "mean_absolute_difference_as_percent_of_the_mean_size": 23.9, "mean_absolute_difference_in_changes_between_members_as_percent_of_their_mean_size": 38.6}, "r²SCAN-D4 against ωB97M-V": {"on_each_member's_sign": {"agree": 2, "disagree": 0}, "on_each_pair's_order": {"agree": 1, "disagree": 0}, "mean_difference": -0.72, "mean_absolute_difference_as_percent_of_the_mean_size": 60.5, "mean_absolute_difference_in_changes_between_members_as_percent_of_their_mean_size": 36.4}}}, {"quantity": "standard potential against the hydrogen electrode, in V, with no outer waters", "methods_and_checks": ["Single points in def2-TZVPD and SMD water, with any CCSD(T) in a local approximation (DLPNO) and near its basis limit, on B3LYP-D4's structures and vibrations of the lowest forms that a learned potential proposed, at 25 °C. Each species' form was chosen by ωB97M-V, allowing for outer waters, and so needn't be its lowest without them, or in another method. Against 76 potentials that were measured, or follow from measured constants, ωB97M-V's values with no outer waters were 0.47 V off on average (83% of their mean size), with a mean error of +0.43. The other methods' average misses were: PBE0-D3(BJ) 0.36, r²SCAN-D4 0.27, LC-ωPBE-D3(BJ) 0.44, CCSD(T) 0.29 (on 12). Between like-charged cases that differ only in the ion or the ligand, the 104 changes were off by 29% of their measured mean size, and 99% of the 83 of 0.2 V or more had the right sign. Within one oxidation state, the 46 changes were off by 18% of their measured mean size, and 100% of the 35 of 0.2 V or more had the right sign. The check of ωB97M-V, whose marks were 0.3 V, 50% and 85%, was missed."], "members": [{"member": "fluoride", "note": "[RuF₃(H₂O)₃]⁺ + e⁻ ⇌ [RuF₃(H₂O)₃].", "ωB97M-V": 1.43, "PBE0-D3(BJ)": 0.95, "r²SCAN-D4": 0.54, "LC-ωPBE-D3(BJ)": 1.13}, {"member": "peroxide", "note": "[Ru(HO₂)₃(H₂O)₃]⁺ + e⁻ ⇌ [Ru(HO₂)₃(H₂O)₃]. Its record lists a doubt.", "ωB97M-V": 0.85, "PBE0-D3(BJ)": 0.43, "r²SCAN-D4": 0.04, "LC-ωPBE-D3(BJ)": 0.71}], "agreement": {"margin": 0.05, "all methods": {"on_each_member's_sign": {"agree": 1, "disagree": 0, "too_close_to_tell": 1}, "on_each_pair's_order": {"agree": 1, "disagree": 0}}, "PBE0-D3(BJ) against ωB97M-V": {"on_each_member's_sign": {"agree": 2, "disagree": 0}, "on_each_pair's_order": {"agree": 1, "disagree": 0}, "mean_difference": -0.45, "mean_absolute_difference_as_percent_of_the_mean_size": 39.5, "mean_absolute_difference_in_changes_between_members_as_percent_of_their_mean_size": 10.3}, "r²SCAN-D4 against ωB97M-V": {"on_each_member's_sign": {"agree": 1, "disagree": 0, "too_close_to_tell": 1}, "on_each_pair's_order": {"agree": 1, "disagree": 0}, "mean_difference": -0.85, "mean_absolute_difference_as_percent_of_the_mean_size": 74.6, "mean_absolute_difference_in_changes_between_members_as_percent_of_their_mean_size": 13.8}, "LC-ωPBE-D3(BJ) against ωB97M-V": {"on_each_member's_sign": {"agree": 2, "disagree": 0}, "on_each_pair's_order": {"agree": 1, "disagree": 0}, "mean_difference": -0.22, "mean_absolute_difference_as_percent_of_the_mean_size": 19.3, "mean_absolute_difference_in_changes_between_members_as_percent_of_their_mean_size": 27.6}}}]}